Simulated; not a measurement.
{"title": "Selective deposition: binding and first reactions of ZrCl₄ [zirconium tetrachloride] on bare W(110)", "notation": "A star marks what is bound to the surface.", "series": [{"series": "Selective deposition: ZrCl₄ [zirconium tetrachloride] on each surface", "what_changes": "the surface"}, {"series": "Selective deposition: each precursor on bare W(110)", "what_changes": "the precursor"}], "method": {"slab": "The slab was cut from the bulk crystal, with 4 atomic layers. The lowest 2 are held at the bulk's places. For this record DFT relaxed all but the 32 held atoms of the slab's 64 (W₆₄), in a periodic cell of 10.95 by 10.95 Å at 109° (1.13 nm²) that is 25 Å high.", "dft": "Plane-wave PAW DFT, with a cutoff of 510 eV (around which the plane waves fade out), a 3×3 mesh of k-points centred on Γ, Gaussian smearing of 0.2 eV and a dipole correction. Each gas is one molecule in a box, at the same cutoff. Structures were converged on r²SCAN+rVV10's own forces, to 0.03 eV/Å unless a doubt says otherwise, by our optimiser, in which a learned potential only chooses the next point. Each energy is then a single point with a search for lower electronic states, magnetic ones included. The values in optB88-vdW, rev-vdW-DF2 and RPBE are such single points on r²SCAN+rVV10's structures, and not those methods' own minima or saddles. RPBE has no dispersion term, so can put a state that dispersion binds, as it does a large adsorbed molecule, far too high.", "search_for_poses": "Poses of the whole molecule were proposed by the learned potential PET-MAD-S 1.6.0 and another learned potential, from 208 starts and by brief heating. DFT relaxed 6 of the lowest. The bound state is the lowest that stayed whole, of those and of the reactions' own starts, and a lower one may exist.", "search_for_reactions": "The sorts of reaction were chosen by rule, from the molecule's groups and the face's sites. Each was searched with the potential PET-MAD (PET-MAD-S 1.6, learned from r²SCAN without spin), with D3(BJ) added, from many docked starts at a few sites of each kind and from the lowest poses, by climbing from half-made bonds and by driving them. DFT followed the likeliest paths of the likeliest sorts, going by their tops and by how firmly their products are held. A product is its own path's, and a lower one may lie at another site. No barrier was searched for between the gas, the bound state and a path's own start. A lower path, or another reaction altogether, may exist.", "states": "All of these are r²SCAN+rVV10's, unless a key names another method. An atom's number is its place in the cell, and a bonded neighbour is any atom within about 1.3 times the sum of the covalent radii, which at a saddle can be a mere contact. Energies count from the surface before the step, with any arriving gas far away. An imaginary wavenumber is from DFT's curvature along a direction that the optimiser's model gave, so its size is a lower limit. Where a molecule has no bound empty level, its LUMO is a state of its box. A d band's centre is taken from 10 eV below the Fermi level to 5 eV above. The dipole is the whole cell's, and is positive where its positive end is on top. Positions are those of the molecule and the atoms that hold it, with the vacuum along +z."}, "known_errors": ["This method's transition states missed our check against measurements: r²SCAN+rVV10 put 18 of 19, mostly of small molecules on silicon and metals, lower against the gas than experiments do, and was off by 0.38 eV on average (76% of their mean size, or 3.7 decades in a rate at 250 °C), and rev-vdW-DF2 by 0.30 eV (59%). A second check judged r²SCAN+rVV10's mean errors by pass marks that we fixed beforehand. Its measurements are mostly of small molecules, and its desorptions mostly of weakly bound ones, near 200 K. The 55 free-energy barriers to desorption from metals were 22% off, mostly too high, which passes, but is no better than guessing one value for all (rev-vdW-DF2 was 30% off, mostly too low, and misses). Without Au and Ag r²SCAN+rVV10's error is 32%, which would miss. The 31 on bare oxides and graphite were 18% off, which passes (rev-vdW-DF2 was 29% off, and misses). The 20 prefactors of desorption were 1.5 decades off, mostly too high, which only just passes, but is no better than guessing one value for all. The 16 free-energy barriers to a first reaction on metals were 26% off, mostly too low, which misses (rev-vdW-DF2 was 26% off, mostly too low, and misses). The 14 free-energy barriers to a layer's decomposition on metals were 51% off, mostly too high, which misses, and is no better than guessing one value for all (rev-vdW-DF2 was 50% off, and misses). The worst was four times too high, in a perfect layer that left its fragments no free site, and 3 more layers gave no value. The 10 chances that a precursor reacts at a collision were 4.2 decades off, too high in 8, which misses, and is no better than guessing one value for all (rev-vdW-DF2 was 4.0 decades off, too high in 8, and misses). About half of those references are our estimates from the dose that saturates a face, whereas the calculation is for its best site. The 12 chances that H₂ or CH₄ reacts at a collision with a metal were 1.6 decades off, too high in 12, which passes (rev-vdW-DF2 was 1.0 decades off, too high in 10, and passes). The 43 full layers' densities were 27% off, which misses. On metals the outcome was right for 42 of 43 molecules that react on heating, and 18 of 27 that leave whole, which misses. Another 5 of its slowest cases hadn't ended. No rate was checked for a precursor of Mo, Ru or Hf, on a native oxide, or for any precursor on a layer.", "In r²SCAN+rVV10, 39 bound states moved by 0.02 eV on average (1% of the binding), and by 0.2 eV at most. The tops of 34 fastest reactions moved by 0.11 eV (11% of the barrier): four were lower by 0.1 to 0.5 eV, and three were higher, the worst by 0.8 and 1.2 eV. Once a slower reaction's top fell by 0.5 eV, which made it the fastest. Both searches share their potentials and their rules for sites, so they can miss the same path.", "Outside the rates, energies are electronic ones, extrapolated to no smearing, with no zero-point, thermal or entropy terms and no spin–orbit coupling. They hold for this slab and coverage, and the slab's size wasn't varied for this case.", "The face is one ideal slab, without steps, defects or impurities other than any that its description names, and it carries one such molecule in each cell.", "These are calculated steps on ideal slabs, and no forecast of whether or where a film grows, even where the methods agree. A rule that we built on such steps called 22 of 50 published cases of selective deposition rightly (44%), where always saying “no selectivity” gets 25."], "doubts": ["Some of these results are doubtful; see the notes after them."], "binding": {"value": {"quantity": "adsorption energy, which is negative where it binds. With its sign turned it's the barrier to desorption, if none lies in the way of adsorption", "eV": {"r²SCAN+rVV10": -3.44, "optB88-vdW": -2.9, "rev-vdW-DF2": -3.03, "RPBE": -1.08}, "agreement": "The slab's 3 methods with dispersion agree on the sign, and span 0.54 eV, or 16% of r²SCAN+rVV10's value. RPBE, without dispersion, has the same sign as r²SCAN+rVV10."}, "relaxed_poses_above_the_lowest_in_r²SCAN+rVV10_eV": "0.00, 0.03, 0.03, 0.07, 0.08, 0.21. These are the relaxations' own energies, before any search for a lower magnetic state.", "held_by": "4 bonds between its Zr and the face's W and 6 bonds between its Cl and the face's W", "shortest_distances_Å": {"its Zr to the face's W": 2.74, "its Cl to the face's W": 2.55}, "its_most_stretched_bond": "Zr–Cl, by 26%", "states": {"the surface alone": {"bonded_neighbours_Å": {"W49": "10 W at 2.68 to 3.16", "W64": "10 W at 2.68 to 3.16"}, "bader_charges_e": {"W49": -0.06, "W64": -0.06}, "work_function_eV": 4.99, "d_band_centres_from_the_fermi_level_eV": {"W49": -0.2, "W64": -0.2}, "dipole_e_Å": 0.06}, "the free molecule": {"bonded_neighbours_Å": {"Zr65": "Cl66 2.32, Cl67 2.32, Cl69 2.32, Cl68 2.32"}, "bader_charges_e": {"Zr65": 2.35}, "homo_lumo_gap_eV": {"r²SCAN+rVV10": 5.3}}, "the bound molecule": {"bonded_neighbours_Å": {"W49": "Cl68 2.55, 10 W at 2.73 to 3.26, Zr65 2.87", "W64": "Cl67 2.61, 10 W at 2.65 to 3.26, Zr65 2.74", "Zr65": "Cl68 2.50, Cl69 2.51, Cl66 2.51, Cl67 2.92, W64 2.74, W49 2.87, W52 3.11, W61 3.12"}, "bader_charges_e": {"W49": 0.09, "W64": -0.06, "Zr65": 1.66, "sum over the atoms from the gas": -1.02}, "work_function_eV": 4.36, "dipole_e_Å": 0.45}}, "vibrations": {"method": "r²SCAN+rVV10, harmonic, with imaginary wavenumbers written as negative", "moving_atoms": "Cl4Zr", "zero_point_energy_less_the_reactants_eV": 0.02, "wavenumbers_per_cm": [297, 282, 268, 213, 204, 173, 170, 159, 139, 124, 101, 91, 76, 71, 60]}, "positions_Å": "W49 3.68 5.20 12.71; W52 4.52 2.58 12.77; W59 0.02 -0.01 12.65; W60 -0.97 2.60 12.66; W61 0.93 5.16 12.73; W64 1.81 2.53 12.60; Zr65 2.61 3.73 14.93; Cl66 0.60 5.21 15.26; Cl67 0.41 1.82 14.69; Cl68 4.05 5.75 15.17; Cl69 4.63 2.29 15.32"}, "reactions": [{"sort": "scission of its Zr–Cl bond", "equation": "ZrCl₄ → ZrCl₃* + Cl*", "reacting_bonds": {"where_the_path's_search_began": "with the molecule's Zr brought to a W atom bonded to ten W, and its Cl to a W atom bonded to ten W", "bonds_to_break": ["Zr65–Cl66"], "pairs_that_the_search_drew_together": ["Zr65–W52", "Cl66–W53"]}, "outcome": "No barrier was found along this path. DFT followed it downhill to the reacted state. It starts 0.46 eV below the reactants apart, with the gas's nearest atom 4.0 Å from one of the surface's.", "doubts": ["Some of these results are doubtful; see the notes after them."], "values": [{"quantity": "reaction energy with all the products on the surface, from the reactants apart", "eV": {"r²SCAN+rVV10": -3.42, "optB88-vdW": -2.83, "rev-vdW-DF2": -2.99, "RPBE": -1.0}, "agreement": "The slab's 3 methods with dispersion agree on the sign, and span 0.59 eV, or 17% of r²SCAN+rVV10's value. RPBE, without dispersion, has the same sign as r²SCAN+rVV10."}], "states": [{"state": "the path's start", "is": "no minimum, but the point from which DFT's free relaxation began, as the potential's search placed it", "energy_eV": -0.46, "lengths_Å": {"Zr65–Cl66": 2.33, "Zr65–W52": 4.88, "Cl66–W53": 4.01}}, {"state": "the path's end", "is": "a minimum", "energy_eV": -3.42, "lengths_Å": {"Zr65–Cl66": 3.25, "Zr65–W52": 2.76, "Cl66–W53": 2.6}, "bonded_neighbours_Å": {"W52": "Cl67 2.58, 10 W at 2.68 to 3.24, Zr65 2.76", "W53": "Cl66 2.60, 10 W at 2.68 to 3.24, Zr65 2.82", "Zr65": "Cl68 2.49, Cl69 2.50, Cl67 2.65, W52 2.76, W53 2.82, W49 3.10, W56 3.10", "Cl66": "W54 2.52, W53 2.60, W58 2.65"}, "bader_charges_e": {"W52": 0.0, "W53": -0.03, "Zr65": 1.59, "Cl66": -0.67, "sum over the atoms from the gas": -1.1}, "work_function_eV": 4.27, "dipole_e_Å": 0.51, "other_bonds_since_the_reactants": "W49–Zr65, W49–Cl69, W52–Cl67, W53–Zr65, W54–Cl66, W56–Zr65, W56–Cl68, W58–Cl66 and 1 more formed"}], "positions_Å": {"the path's end": "W49 3.66 5.19 12.69; W52 4.55 2.53 12.64; W53 6.42 5.17 12.64; W54 5.44 7.79 12.65; W56 7.27 2.61 12.80; W58 8.23 7.72 12.66; W64 1.81 2.59 12.69; Zr65 5.38 3.87 14.91; Cl66 6.69 6.83 14.62; Cl67 3.34 2.18 14.89; Cl68 7.42 2.52 15.39; Cl69 3.52 5.51 15.25"}, "notes_on_the_results": {"doubts": ["The program warned of the electronic state or energy of the path's start (density in vacuum)."]}}], "rates": {"about": "Rates are by transition-state theory, from each named method's energies on r²SCAN+rVV10's structures, with a value for each temperature. The spread is the range of the methods' logarithms. rev-vdW-DF2 and optB88-vdW are close kin, so their agreement shows little. Gases are ideal, with their translation, rigid rotation, symmetry number and spin. Calculated vibrations are r²SCAN+rVV10's harmonic ones, of the whole molecule and of the surface's light atoms that it engages. A small imaginary one counts as real, and any under 50 cm⁻¹ is raised to that. Every site is taken to cover 0.2 nm², to match the calculated one, to ignore its neighbours and to trap each molecule that strikes it while it's empty. Desorption follows from that by detailed balance. “At once” marks a constant over kT/h, about 10¹³ s⁻¹, where this theory fails and no spread is given. A reaction's rate is how fast an unreacted site is converted for good, if that were its only reaction. A product can fall back until its by-product leaves, or until a further step uses it up, which is assumed to take a second. Only the time that a site spends unreacted is counted, so a rate can exceed that step's. The rate includes the wait for a molecule, so it can't exceed the collisions, and methods that all reach that limit may still differ on the barrier. Tunnelling, other conformers and a weakly bound molecule's free gliding are left out, so the spread isn't the whole error. These are single steps on an ideal face, and not rates of growth.", "celsius": [150, 250, 350, 450], "gas_pressure_Pa": 10, "log10_collisions_with_a_site_per_second": [4.2, 4.2, 4.1, 4.1], "the_whole_molecule": {"vibrations": "calculated", "entropy_of_adsorption_J_per_mol_K_at_250_C_and_1_bar": -186, "desorption": {"log10_prefactor_per_second_at_250_C": 17.7, "arrhenius_activation_energy_eV_at_250_C": {"r²SCAN+rVV10": 3.34, "rev-vdW-DF2": 2.92, "optB88-vdW": 2.79}, "log10_rate_constant_per_second": {"r²SCAN+rVV10": [-22.1, -14.5, -9.3, -5.6], "rev-vdW-DF2": [-17.2, -10.5, -6.0, -2.8], "optB88-vdW": [-15.6, -9.2, -4.9, -1.8], "spread": [6.5, 5.3, 4.4, 3.8]}}, "log10_share_of_sites_taken_if_it_did_not_react": {"r²SCAN+rVV10": [0.0, 0.0, 0.0, 0.0], "rev-vdW-DF2": [0.0, 0.0, 0.0, 0.0], "optB88-vdW": [0.0, 0.0, 0.0, 0.0], "spread": [0.0, 0.0, 0.0, 0.0]}}, "reactions": [{"equation": "ZrCl₄ → ZrCl₃* + Cl*", "note": "No barrier was found on the path to its product. By r²SCAN+rVV10 at 150 °C its product mostly falls back, so its rate rests on the assumed further step, and would be higher if that is quicker, as when its parts move apart on the metal or one of them desorbs.", "vibrations": "calculated", "log10_rate_of_first_reaching_its_product_per_site_per_second": {"r²SCAN+rVV10": [4.2, 4.2, 4.1, 4.1], "rev-vdW-DF2": [4.2, 4.2, 4.1, 4.1], "optB88-vdW": [4.2, 4.2, 4.1, 4.1], "spread": [0.0, 0.0, 0.0, 0.0]}, "log10_rate_per_site_per_second": {"r²SCAN+rVV10": [-0.3, -0.2, -0.2, -0.2], "rev-vdW-DF2": [-0.5, -0.4, -0.4, -0.3], "optB88-vdW": [-0.8, -0.7, -0.6, -0.5], "spread": [0.5, 0.5, 0.4, 0.3]}}]}, "notes_on_the_results": {"doubts": ["The bound molecule has a bond far longer than in the gas (Zr–Cl, by 26%), so it's only loosely called whole."]}, "run_times": ["placing of the adsorbate's starts, by geometry alone: 3 s on 4 vCPUs (AMD EPYC).", "relaxations with a learned potential, and not DFT, 2 runs (69 atoms): 2 to 20 s each on one shared H100.", "anneals by molecular dynamics, and relaxations with a learned potential, and not DFT, 2 runs (69 atoms): 44 to 52 s each on one shared H100.", "search for poses with the learned potential PET-MAD-S 1.6.0 and D3 (69 atoms): 714 s on 16 vCPUs (AMD EPYC).", "r²SCAN+rVV10 relaxation, with the learned potential PET-MAD choosing the steps, 8 runs (64 to 69 atoms): 85 to 341 s each on 16 vCPUs (AMD EPYC, Intel Xeon).", "r²SCAN+rVV10 single point, with a search for lower electronic states, 5 runs (64 to 69 atoms): 522 to 700 s each on 16 vCPUs (AMD EPYC).", "r²SCAN+rVV10 relaxation of a molecule in the DFT code, with the learned potential PET-MAD choosing the steps (5 atoms): 29 s on 8 vCPUs (Intel Xeon).", "r²SCAN+rVV10 single point of a molecule in the DFT code, with a search for lower electronic states (5 atoms): 78 s on 8 vCPUs (Intel Xeon).", "search for the step's paths with the learned potential PET-MAD and D3(BJ) (69 atoms): 1,487 s on 16 vCPUs (AMD EPYC).", "r²SCAN+rVV10 search for saddles and their ends in the DFT code, with the learned potential PET-MAD choosing the steps (69 atoms): 479 s on 32 vCPUs (AMD EPYC).", "rev-vdW-DF2 single point of a molecule in the DFT code, with a search for lower electronic states (5 atoms): 18 s on 8 vCPUs (AMD EPYC).", "optB88-vdW single point of a molecule in the DFT code, with a search for lower electronic states (5 atoms): 18 s on 8 vCPUs (AMD EPYC).", "RPBE single point of a molecule in the DFT code, with a search for lower electronic states (5 atoms): 10 s on 8 vCPUs (AMD EPYC).", "rev-vdW-DF2 single point, with a search for lower electronic states, 3 runs (64 to 69 atoms): 237 to 773 s each on 16 vCPUs (AMD EPYC, Intel Xeon).", "optB88-vdW single point, with a search for lower electronic states, 3 runs (64 to 69 atoms): 236 to 1,044 s each on 16 vCPUs (AMD EPYC, Intel Xeon).", "RPBE single point, with a search for lower electronic states, 3 runs (64 to 69 atoms): 229 to 491 s each on 16 vCPUs (AMD EPYC, Intel Xeon).", "r²SCAN+rVV10 force constants by finite differences in the DFT code, 2 runs (69 atoms): 1,030 to 2,571 s each on 16 vCPUs (AMD EPYC, Intel Xeon).", "r²SCAN+rVV10 force constants by finite differences in the DFT code (5 atoms): 136 s on 8 vCPUs (AMD EPYC)."]}